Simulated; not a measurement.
{"formula": "CaPt2Ge", "space_group": "Cmcm", "property": "plasma frequency and Fermi velocity", "method": {"name": "r²SCAN", "program": "The DFT code and BoltzTraP2 26.3.1", "known_error": "In our tests on 28 metals, its plasma frequencies missed the measured ones by 13% in the median and were mostly too high, most of all in the magnets Fe and FeSn, at 1.7 and 2.6 times the measured."}, "notes": ["BoltzTraP2 interpolated the bands from 1680 irreducible k-points. The sums over the Fermi surface are at 300 K, without spin–orbit coupling. The plasma frequency is Drude's, unscreened. All electrons are taken to have one mean free path λ, which isn't calculated. Correlations that make electrons heavier are left out."], "structure": {"cell": {"a": 3.955, "b": 10.314, "c": 7.128}, "sites": [["Ca", "4c", 0, 0.0519, 0.25], ["Pt", "8f", 0, 0.3584, 0.0526], ["Ge", "4c", 0, 0.7675, 0.25]], "relaxed_in": "r²SCAN", "starting_structure": "a calculated one from the Alexandria database"}, "values": {"plasma_frequency_eV": 4.56, "rms_fermi_velocity_1e5_m_per_s": 5.93, "resistivity_times_mean_free_path_1e-16_ohm_m2": 15.3, "lowest_plasma_frequency_eV": 2.7, "highest_plasma_frequency_eV": 5.78, "resistivity_times_mean_free_path_along_best_axis_1e-16_ohm_m2": 9.52, "resistivity_times_mean_free_path_along_worst_axis_1e-16_ohm_m2": 50.6}, "ground_state": {"method": "r²SCAN", "program": "dft", "energy_above_hull_meV_per_atom": 90, "magnetic_order": "none"}, "notes_on_the_results": {"notes": ["The plasma frequency is 5.78 eV along c, 4.65 along a and 2.70 along b, with a root mean square of 4.56. On their own k-mesh, these sums have 0.41 states per eV and atom at the Fermi level.", "The resistivity times λ is 9.52 × 10⁻¹⁶ Ω m² along c, 13.9 along a and 50.6 along b, with a harmonic mean of 15.3."]}, "run_times": {"this_property": ["r²SCAN single point with band energies (8 atoms, 288 k-points, bands at 102 k-points): 24 s on 4 vCPUs (AMD EPYC).", "r²SCAN single point with band energies, 7 runs (8 atoms, 288 k-points): from 13 s (bands at 264 k-points) to 16 s (bands at 320 k-points) on 16 vCPUs, summing to 1.7 min.", "BoltzTraP2, band interpolation and Boltzmann transport, 4 runs (8 atoms, 4 bands): from 10 s (102 irreducible k-points) to 25 s (1,680 irreducible k-points) on 4 vCPUs (Intel Xeon), summing to 60 s.", "Together these used 33 vCPU-minutes."]}}